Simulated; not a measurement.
{"formula": "VAu3", "space_group": "P4/mmm", "property": "magnetic ground state among collinear orders", "method": {"name": "r²SCAN", "program": "dft", "known_error": "On metals of V to Ni other than oxides and halides in our tests, it told rightly whether a magnet has a net moment or is an antiferromagnet in 82 of 96, made strong magnets' net moments 14% too large on average, and gave moments to 13 of 22 that have no magnetic order. Its competing phases and elements may have used any of our builds. Put on one zero, their energies agreed within 0.13 meV per atom in nine of ten, but about one magnetic run in fifty ended in another state."}, "notes": ["The moments are spins alone, and a site's is that within a sphere whose radius is about 0.4 of its atom's shortest bond.", "The values with spin–orbit coupling rest on a further run, with no atom moved and the spins started along c. All the others leave it out.", "Plain r²SCAN's moments in the antiferromagnetic metals that we tested were about right where the measured ones are large, but 1 to 2 μB too high where those are about 2 μB or less. Plain r²SCAN also gives moments, small or large, to many metals that have no magnetic order."], "caution": "Some of these results are doubtful; see the notes after them.", "structure": {"cell": {"a": 2.905, "c": 7.985}, "sites": [["V", "1a", 0, 0, 0], ["Au", "1b", 0, 0, 0.5], ["Au", "2h", 0.5, 0.5, 0.2337]], "relaxed_in": "r²SCAN", "starting_structure": "a calculated one from the Alexandria database"}, "values": {"magnetic_order": "antiferromagnetic", "kind_of_order_is_decided_in_this_method": true, "net_moment_μB_per_formula_unit": 0.0, "site_moments_μB": {"V": [2.01, -2.01]}, "with_spin_orbit": {"sizes_of_spin_moments_μB": {"V": 1.99}}, "without_it_on_the_same_k_points": {"sizes_of_spin_moments_μB": {"V": 2.01}}, "list_of_orders": [{"order": "the ground state's order (spins opposed in all of the V–V pairs at 2.97 Å, none at 4.19 Å and none at 7.70 Å)", "energy_meV_per_magnetic_atom": -166}, {"order": "spins opposed in all of the V–V pairs at 2.97 Å, none at 4.19 Å and all at 7.70 Å", "energy_meV_per_magnetic_atom": -162}, {"order": "spins opposed in half of the V–V pairs at 2.97 Å, all at 4.19 Å and all at 7.70 Å", "energy_meV_per_magnetic_atom": -131}, {"order": "spins opposed in half of the V–V pairs at 2.97 Å, all at 4.19 Å and none at 7.70 Å", "energy_meV_per_magnetic_atom": -111}, {"order": "parallel spins", "energy_meV_per_magnetic_atom": 0}]}, "ground_state": {"method": "r²SCAN", "program": "dft", "energy_above_hull_meV_per_atom": 0}, "notes_on_the_results": {"notes": ["By their coarse meshes of k-points, the list's energies can be several meV off.", "Spins are opposed in all of the V–V pairs at 2.90 Å and in none at 4.11 Å. The spins form alternating (110) layers, 2.1 Å apart.", "This is the lowest state found from nine collinear starts. The list's distances and energies, per V, are from rougher runs with fewer k-points, on the structure relaxed from parallel spins. With the two compared states relaxed and with the full k-points, this state lies 196 meV per V below parallel spins. The list leaves out further states, from −80 up."]}}